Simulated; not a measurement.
{"formula": "CsHSO4", "space_group": "P2_1/c", "property": "elastic stiffness", "method": {"name": "r²SCAN, from the stresses under strains of about 1% with the atoms relaxed, at 0 K", "program": "dft", "known_error": "In our tests of r²SCAN on semiconductors and insulators without moments, the bulk modulus was typically 6% from the measured one (167 crystals), and the shear modulus 4%, mostly too high (57)."}, "notes": ["The constants are the independent ones, in Voigt's notation, with x along a and y in the plane of a and b.", "The first three moduli are a polycrystal's, as Hill's means of Reuss's and Voigt's bounds, and they give the sound speeds and the Debye temperature. The hydrostatic bulk modulus is a single crystal's, in the limit of zero pressure. The minimum conductivity is Cahill's estimate of what vibrations alone would carry in the same solid fully disordered, at high temperature, and isn't the crystal's.", "An elastically stable crystal can still have unstable vibrations.", "The remaining notes are on the crystal's structure and ground state.", "The gap in r²SCAN is typically 20 to 30% too narrow, by our tests."], "caution": "Some of these results are doubtful; see the notes after them.", "values": {"bulk_modulus_GPa": 18.5, "shear_modulus_GPa": 7.1, "young_modulus_GPa": 19.0, "poisson_ratio": 0.33, "elastically_stable": true, "elastic_constants_GPa": {"C11": 37.8, "C12": 9.5, "C13": 12.8, "C22": 32.3, "C23": 16.9, "C33": 25.6, "C44": 11.3, "C55": 6.3, "C66": 7.4, "C15": 0.1, "C25": 0.2, "C35": -6.4, "C46": -0.7}, "density_g_per_cm3": 3.28, "hydrostatic_bulk_modulus_GPa": 17.6, "bulk_modulus_bounds_GPa": [17.6, 19.3], "shear_modulus_bounds_GPa": [5.5, 8.8], "universal_anisotropy_index": 3.1, "bulk_over_shear_modulus": 2.59, "young_moduli_along_x_y_z_GPa": [28.8, 16.8, 8.3], "linear_compressibilities_along_x_y_z_per_TPa": [11.7, 7.57, 37.7], "longitudinal_sound_speed_km_per_s": 2.92, "transverse_sound_speed_km_per_s": 1.48, "mean_sound_speed_km_per_s": 1.65, "debye_temperature_K": 193, "minimum_lattice_thermal_conductivity_W_per_m_K": 0.5}, "measured": ["Measured: density 3.352 g/cm³ (289 K).", "Measured: density 3.35 g/cm³."], "structure": {"cell": {"a": 7.634, "b": 8.083, "c": 7.823, "beta": 105.03}, "sites": [["Cs", "4e", 0.2147, 0.1255, 0.1867], ["H", "4e", 0.3562, 0.6486, 0.9892], ["S", "4e", 0.2486, 0.638, 0.2184], ["O", "4e", 0.098, 0.7406, 0.1237], ["O", "4e", 0.1956, 0.0055, 0.8041], ["O", "4e", 0.3408, 0.5616, 0.0767], ["O", "4e", 0.3922, 0.7368, 0.3374]], "relaxed_in": "r²SCAN", "starting_structure": "a calculated one from the Materials Project"}, "ground_state": {"method": "r²SCAN", "program": "dft", "energy_above_hull_meV_per_atom": 0, "magnetic_order": "none"}, "notes_on_the_results": {"notes": ["The crystal is so anisotropic that its polycrystal's shear modulus, and what follows from that, is only a rough guide."]}, "run_times": {"this_property": ["r²SCAN relaxation in a fixed cell for the elastic constants, 9 runs (28 atoms, 36 k-points): from 12 s (5 steps) to 51 s (7 steps) on 16 vCPUs, summing to 4.0 min."]}}